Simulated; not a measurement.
{"formula": "Ta2RuPd6", "space_group": "C2/m", "property": "electric field gradients and quadrupole couplings", "method": {"name": "r²SCAN", "program": "our DFT code", "known_error": "In our tests on 74 crystals, 83 quadrupole couplings of various elements lay typically 10% from the measured ones, and within 25% four times in five, though small ones can be far off."}, "notes": ["The gradients are for atoms at rest. Vzz is the tensor's principal value of largest size. A coupling is the size of eQVzz/h, for the isotope's tabulated quadrupole moment Q (Stone, IAEA, INDC(NDS)-0833, 2021). A site's number counts its element's sites in the structure's order.", "Spin–orbit coupling is left out, which can move the gradients at and beside Ta. In our tests it moved some heavy elements' by next to nothing, and Bi's in Bi₂Se₃ by over half."], "caution": "Some of these results are doubtful; see the notes after them.", "values": {"sites": {"Ta": {"Vzz_1e21_V_per_m2": 2.76, "asymmetry": 0.63, "isotope": "181Ta", "quadrupole_coupling_size_MHz": 212, "highest_NQR_line_MHz": 43.5}, "Ru": {"Vzz_1e21_V_per_m2": -7.9, "asymmetry": 0.16, "isotope": "101Ru", "quadrupole_coupling_size_MHz": 87.9, "highest_NQR_line_MHz": 26.2}, "Pd1": {"Vzz_1e21_V_per_m2": -5.81, "asymmetry": 0.97, "isotope": "105Pd", "quadrupole_coupling_size_MHz": 92.7, "highest_NQR_line_MHz": 24.6}, "Pd2": {"Vzz_1e21_V_per_m2": -4.52, "asymmetry": 0.35, "Vzz_axis": "at 86° to its shortest bond (to Ta)", "isotope": "105Pd", "quadrupole_coupling_size_MHz": 72.1, "highest_NQR_line_MHz": 21.1}, "Pd3": {"Vzz_1e21_V_per_m2": -3.69, "asymmetry": 0.63, "Vzz_axis": "along b", "isotope": "105Pd", "quadrupole_coupling_size_MHz": 58.9, "highest_NQR_line_MHz": 16.6}}}, "structure": {"cell": {"a": 12.021, "b": 3.834, "c": 6.258, "beta": 108.66}, "sites": [["Ta", "4i", 0.4429, 0, 0.6916], ["Ru", "2a", 0, 0, 0], ["Pd", "4i", 0.1054, 0, 0.6614], ["Pd", "4i", 0.2198, 0, 0.3352], ["Pd", "4i", 0.3343, 0, 0.0003]], "relaxed_in": "r²SCAN", "starting_structure": "a calculated one from the Alexandria database"}, "ground_state": {"method": "r²SCAN", "program": "our DFT code", "energy_above_hull_meV_per_atom": 73, "magnetic_order": "none"}, "notes_on_the_results": {"notes": ["By Löwdin's projections, Pd1's d orbitals hold 9.23 electrons, and dxy + dx²−y² − (dxz + dyz)/2 − dz² is −0.08, with z along the axis of Vzz; Pd2's d orbitals hold 9.25 electrons, and dxy + dx²−y² − (dxz + dyz)/2 − dz² is −0.04, with z along the axis of Vzz; Pd3's d orbitals hold 9.22 electrons, and dxy + dx²−y² − (dxz + dyz)/2 − dz² is −0.05, with z along the axis of Vzz. These counts move charge from anions to cations, so they compare only between sites with like neighbours, and to about 0.03 electron. A positive imbalance makes Vzz more positive, but uneven p orbitals, which aren't counted, often outweigh it.", "The gradient at Pd1, Pd2 and Pd3 is what is left of large parts that cancel. In our repeats of gradients over 0.3 × 10²¹ V/m² that passed our other checks, our DFT code's and VASP's sizes differed by over a quarter at 3 of 36 sites of Pd and 12 of 55 of Pt.", "At Ta and Ru, a coarser mesh of k-points may change the gradient by up to a quarter, or by 0.04 × 10²¹ V/m² where it is small.", "Where the asymmetry is near 1, Vzz's sign and axis say little."]}, "run_times": {"this_property": ["Our DFT code, r²SCAN single point with electric field gradients, 2 runs (9 atoms): 28 s (3,087 k-points) and 49 s (1,470 k-points) on 16 vCPUs.", "Our DFT code, r²SCAN single point (9 atoms, 800 k-points): 58 s on 16 vCPUs (Intel Xeon).", "Together these used 36 vCPU-minutes."]}}